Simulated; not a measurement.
{"series": "Ions by the loss of PMe3 from MCp(PMe3), in the gas", "what_changes": "the central atom, M", "about": "These values are gathered from the members' own records, and the series may have further members that aren't given here. A pair of members is compared in the methods that have both. The methods disagree on it if two put it in opposite orders, each by more than any stated margin, and it's otherwise too close to tell if one is within that margin. Signs are counted likewise. A percentage is null where the mean size is within the margin. Agreement between methods doesn't show that they're right.", "quantities": [{"quantity": "the threshold at 0 K of dissociative ionisation, in eV", "methods_and_checks": ["A threshold is the least energy that an electron has to bring for the parts at rest, with no barrier or resonance calculated, and a negative one means that the step gives out energy. Single points in PySCF, in a triple-zeta basis with diffuse functions (quadruple zeta for CCSD(T)), on ωB97X-D3(BJ) structures, with a shared spin–orbit shift and, unless the value is vertical, zero-point energy. A member may never have been made. Each ion has the lowest form that any start reached. Other isomers weren't searched for, and may lie lower. The check that follows covers only the members that are marked as within it. On 16 measured thresholds of dissociative ionisation (of halomethanes, three hydrides and three carbonyls), ωB97M-V is off by a mean of 0.25 eV (2.1%), which passes the limit of 3% that was set beforehand, as do its trends."], "members": [{"member": "e⁻ + CoCp(PMe3) → CoCp⁺ + PMe3 + 2 e⁻", "ωB97M-V": 8.59, "PBE0-D3(BJ)": 8.66, "r²SCAN-D4": 9.03, "B2GP-PLYP-D3(BJ)": 9.21}, {"member": "e⁻ + RhCp(PMe3) → RhCp⁺ + PMe3 + 2 e⁻", "note": "The singlet of RhCp(PMe3) lies too close to its triplet to be sure of its spin.", "ωB97M-V": 8.39, "PBE0-D3(BJ)": 8.56, "r²SCAN-D4": 8.71, "B2GP-PLYP-D3(BJ)": 8.56}, {"member": "e⁻ + IrCp(PMe3) → IrCp⁺ + PMe3 + 2 e⁻", "ωB97M-V": 9.25, "PBE0-D3(BJ)": 9.44, "r²SCAN-D4": 9.66, "B2GP-PLYP-D3(BJ)": 9.48}, {"member": "e⁻ + CuCp(PMe3) → CuCp⁺ + PMe3 + 2 e⁻", "ωB97M-V": 9.64, "PBE0-D3(BJ)": 9.74, "r²SCAN-D4": 9.99, "B2GP-PLYP-D3(BJ)": 10.03}], "agreement": {"margin": 0.05, "all methods": {"on_each_member's_sign": {"agree": 4, "disagree": 0}, "on_each_pair's_order": {"agree": 6, "disagree": 0}}, "PBE0-D3(BJ) against ωB97M-V": {"on_each_member's_sign": {"agree": 4, "disagree": 0}, "on_each_pair's_order": {"agree": 6, "disagree": 0}, "mean_difference": 0.132, "mean_absolute_difference_as_percent_of_the_mean_size": 1.5, "mean_absolute_difference_in_changes_between_members_as_percent_of_their_mean_size": 9.8}, "r²SCAN-D4 against ωB97M-V": {"on_each_member's_sign": {"agree": 4, "disagree": 0}, "on_each_pair's_order": {"agree": 6, "disagree": 0}, "mean_difference": 0.38, "mean_absolute_difference_as_percent_of_the_mean_size": 4.2, "mean_absolute_difference_in_changes_between_members_as_percent_of_their_mean_size": 9.5}, "B2GP-PLYP-D3(BJ) against ωB97M-V": {"on_each_member's_sign": {"agree": 4, "disagree": 0}, "on_each_pair's_order": {"agree": 6, "disagree": 0}, "mean_difference": 0.353, "mean_absolute_difference_as_percent_of_the_mean_size": 3.9, "mean_absolute_difference_in_changes_between_members_as_percent_of_their_mean_size": 34.2}}}, {"quantity": "the threshold at 0 K of dissociative attachment, with the electron on what remains, in eV", "methods_and_checks": ["A threshold is the least energy that an electron has to bring for the parts at rest, with no barrier or resonance calculated, and a negative one means that the step gives out energy. Single points in PySCF, in a triple-zeta basis with diffuse functions (quadruple zeta for CCSD(T)), on ωB97X-D3(BJ) structures, with a shared spin–orbit shift and, unless the value is vertical, zero-point energy. A member may never have been made. Each ion has the lowest form that any start reached. Other isomers weren't searched for, and may lie lower. Thresholds of attachment aren't checked against measurements."], "members": [{"member": "e⁻ + CoCp(PMe3) → CoCp⁻ + PMe3", "note": "CoCp⁻ keeps 1 imaginary mode, of up to 175i cm⁻¹, which pushing the atoms that way didn't remove.", "ωB97M-V": 1.21, "PBE0-D3(BJ)": 1.22, "r²SCAN-D4": 1.3, "B2GP-PLYP-D3(BJ)": 1.37}, {"member": "e⁻ + RhCp(PMe3) → RhCp⁻ + PMe3", "note": "The singlet of RhCp(PMe3) lies too close to its triplet to be sure of its spin.", "ωB97M-V": 1.32, "PBE0-D3(BJ)": 1.39, "r²SCAN-D4": 1.45, "B2GP-PLYP-D3(BJ)": 1.52}, {"member": "e⁻ + IrCp(PMe3) → IrCp⁻ + PMe3", "ωB97M-V": 1.77, "PBE0-D3(BJ)": 1.9, "r²SCAN-D4": 1.86, "B2GP-PLYP-D3(BJ)": 2.0}, {"member": "e⁻ + CuCp(PMe3) → CuCp⁻ + PMe3", "note": "CuCp⁻ keeps 1 imaginary mode, of up to 67i cm⁻¹, which pushing the atoms that way didn't remove.", "ωB97M-V": 1.41, "PBE0-D3(BJ)": 1.43, "r²SCAN-D4": 1.58, "B2GP-PLYP-D3(BJ)": 1.64}], "agreement": {"margin": 0.05, "all methods": {"on_each_member's_sign": {"agree": 4, "disagree": 0}, "on_each_pair's_order": {"agree": 5, "disagree": 0, "too_close_to_tell": 1}}, "PBE0-D3(BJ) against ωB97M-V": {"on_each_member's_sign": {"agree": 4, "disagree": 0}, "on_each_pair's_order": {"agree": 5, "disagree": 0, "too_close_to_tell": 1}, "mean_difference": 0.0575, "mean_absolute_difference_as_percent_of_the_mean_size": 4.0, "mean_absolute_difference_in_changes_between_members_as_percent_of_their_mean_size": 23.2}, "r²SCAN-D4 against ωB97M-V": {"on_each_member's_sign": {"agree": 4, "disagree": 0}, "on_each_pair's_order": {"agree": 6, "disagree": 0}, "mean_difference": 0.12, "mean_absolute_difference_as_percent_of_the_mean_size": 8.4, "mean_absolute_difference_in_changes_between_members_as_percent_of_their_mean_size": 15.8}, "B2GP-PLYP-D3(BJ) against ωB97M-V": {"on_each_member's_sign": {"agree": 4, "disagree": 0}, "on_each_pair's_order": {"agree": 6, "disagree": 0}, "mean_difference": 0.205, "mean_absolute_difference_as_percent_of_the_mean_size": 14.4, "mean_absolute_difference_in_changes_between_members_as_percent_of_their_mean_size": 13.6}}}]}